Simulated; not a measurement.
{"formula": "CaFeAl4", "space_group": "Pmma", "property": "magnetic moments under pressure", "method": {"name": "r²SCAN, from cells of slightly less and more volume with the shape and atoms relaxed, at 0 K", "program": "dft", "known_error": "In our tests of r²SCAN on three strongly magnetic metals, the net moment's fall with pressure was within 12% of the measured one in two of them, but three times too small in YFe₂, and in 29 crystals whose d ln m/d ln V was 1 or more, another meta-GGA found no magnetic order in half, and typically differed by a factor of two in the rest."}, "notes": ["The remaining notes are on the crystal's structure and ground state.", "r²SCAN puts the magnetic metals Cr, Fe and Co too low in energy beside many of their compounds, so one that has been made can seem unstable, most of all where that element is among its competing phases.", "r²SCAN can give a metal moments that are too large, or that the real one lacks, and can choose the wrong order."], "values": {"log_moment_slope_with_log_volume": 1.56, "hydrostatic_bulk_modulus_GPa": 72.9}, "structure": {"cell": {"a": 7.865, "b": 3.877, "c": 6.998}, "sites": [["Ca", "2e", 0.25, 0, 0.3883], ["Fe", "2e", 0.25, 0, 0.8165], ["Al", "2a", 0, 0, 0], ["Al", "2f", 0.25, 0.5, 0.0491], ["Al", "4j", 0.0665, 0.5, 0.7048]], "relaxed_in": "r²SCAN", "starting_structure": "a calculated one from the Alexandria database"}, "ground_state": {"method": "r²SCAN", "program": "dft", "energy_above_hull_meV_per_atom": 49, "magnetic_order": "antiferromagnetic"}, "notes_on_the_results": {"notes": ["With 2% less and more volume (steps of 0.02 in ln V), and the shape and atoms relaxed, in the same magnetic order, the pressure changes by +1.53 and −1.38 GPa, which is a bulk modulus of 72.9 GPa. Each 1% of volume changes a by 0.30%, b by 0.27% and c by 0.43%.", "The integral of the spin density's size, which is 0.35 μB per atom, changes by −3.08% when squeezed and by +3.15% when stretched, so d ln m/d ln V is 1.56."]}, "run_times": {"this_property": ["r²SCAN relaxation in a fixed cell, 8 runs (24 atoms, 220 k-points, spin-polarised): from 24 s (1 step) to 1.7 min (4 steps) on 16 vCPUs, summing to 7.4 min."]}}